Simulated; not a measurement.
{"fragment": "Mo(NH2)(PF3)", "formula": "MoPH2NF3", "face": "β-Mo₂N(001)", "about": "Part of a network of reactions for the thermal atomic layer deposition of Mo2N on itself. The slab was cut from the crystal at rev-vdW-DF2's lattice (a = 4.244, c = 7.987 Å), and is 10.3 Å thick, with its lowest 67% of atoms held and Mo and N outermost. In rev-vdW-DF2 it had the lowest surface energy of 12 endings with the film's own formula, of 8 low-index faces that aren't polar, each in its smallest cell. In rev-vdW-DF2's tests of this slab with Cl, CO and an adatom, a finer k-mesh than the energies' moved an energy of adsorption by up to 0.03 eV (1.3%), a wider cell (where the site was the same) by 0.01 eV (0.4%), and more held layers by 0.01 eV (0.6%), where the percentages are of those energies' mean size. In rev-vdW-DF2 3.5% of the bulk crystal's phonon modes are imaginary, down to 125i cm⁻¹, so it may distort, though this slab didn't. By that functional's static energies this ending would take up more N wherever the film is stable, so a lone fragment here binds to a face that would probably be partly covered. Vibrations are taken on a rigid slab, so by the reduced mass the stretch of a bond to one of its N, other than H's, can be a quarter or more too low. The film is taken to be this form of the crystal, though it may grow in another, or be amorphous.", "method": "Plane-wave PAW DFT. rev-vdW-DF2 made the structures and vibrations, from starts that learned potentials proposed, and r²SCAN+rVV10, optB88-vdW and RPBE are single points on those structures. optB88-vdW is close kin to rev-vdW-DF2, so their agreement shows little, and RPBE has no dispersion, so it binds large fragments too weakly. A star marks what is adsorbed. Each fragment is alone in its cell on a clean face, where a film that grows is crowded and rough. Energies are electronic, with no zero-point energy unless they say so. The slab is Mo72N36, with its lowest 72 atoms held, in a cell of 1.08 nm² by 27.5 Å, with a dipole correction. Its k-mesh is 2×2 shifted for structures and 3×3 shifted for energies, which are extrapolated from a Gaussian smearing of 0.2 eV. Each energy had a search for lower electronic states. rev-vdW-DF2's also tested for a magnet, and the other methods have spin only where it found one. Free molecules and solids were relaxed in rev-vdW-DF2 too, in cells and meshes of their own, and each method has one cutoff for them and the slab. Atoms count as bonded within 1.22 times the sum of their covalent radii plus 0.1 Å, and hollows of different stacking aren't told apart. Wavenumbers are with the slab held still, so by the reduced mass the stretch of a bond to one of its atoms is too low, by up to about half where that atom is much the lighter.", "search": "The learned potential PET-MAD relaxed 112 starts, which were made by docking it at random sites. It then tried 96 changes to the lowest. Another learned potential relaxed 144 more starts. DFT relaxed 6 of the proposed structures. Its state came from none of those searches' starts, but from a second search or a saddle's descent.", "known_errors": ["Against 9 binding energies of H, O and small molecules on Ru, Rh and Ir, derived from measurements, the mean absolute error was 0.33 eV (29% of the mean size) in rev-vdW-DF2, 0.49 (43%) in r²SCAN+rVV10, 0.33 (29%) in optB88-vdW and 0.29 (25%) in RPBE. In rev-vdW-DF2, all of them were too strong. RPBE's error is mostly that of NH₃ and two alkanes, which it binds too weakly or not at all. In rev-vdW-DF2, 7 differences between them of over 0.2 eV (0.61 on average) were 25% off, and 100% had the right sign. So rev-vdW-DF2 missed our pass mark (0.2 eV and 25%, with differences under 50% off and 85% right in sign). Trends between faces are barely tested. No measured case had a halogen, a precursor or a large ligand, or was on Mo or a compound.", "In all 26 whole reactions that were checked against tabulated enthalpies (of metal halides, carbonyls and RuO₄), all four methods put the way from the gaseous precursor to the film too far uphill, by a mean 1.6 to 1.9 eV a molecule (47% to 57% of the mean size). Their spread doesn't show this error, and how it's shared among the steps is unknown.", "A random 75 early fragments were searched again, about three times as hard and from another seed. In rev-vdW-DF2 that found a state over 0.1 eV lower (3% of a mean formation energy) in 6 of them, by at most 0.8 eV. The larger ones among them had had about 50 to 65 starts on PET-MAD, where later ones have 112."], "first_starts_that_became_something_else_on_PET-MAD": {"Mo(NH2)(PF2)* + F*": 12, "Mo(NH2)(PF)F* + F*": 10, "Mo(NH2)(PF2)F*": 7, "Mo(NH2)PF* + 2 F*": 6, "others": 14}, "formation_energy_eV": {"reaction": "Mo(solid) + 3 HF(g) + PH3(g) + NH3(g) → Mo(NH2)(PF3)* + 3.5 H2(g)", "rev-vdW-DF2": -2.75, "r²SCAN+rVV10": -3.1, "optB88-vdW": -2.98, "RPBE": -1.13, "range": "1.97 eV, 79% of their mean size (0.35 eV without RPBE)", "signs": "agree"}, "in_rev-vdW-DF2": {"bonded": "Mo to 4 Mo; P to 1 Mo; N to 1 Mo", "bonds_to_the_slab_Å": {"Mo1–Mo(s)": [2.53, 2.61, 2.61, 2.85], "P3–Mo(s)": [2.24], "N6–Mo(s)": [2.16]}, "own_bonds_Å": {"Mo1–F2": 2.25, "Mo1–P3": 2.72, "F2–P3": 1.79, "P3–F4": 1.6, "P3–F5": 1.6, "Mo1–N6": 2.11, "N6–H7": 1.02, "N6–H8": 1.03}, "bader_charge_e": -0.53, "bader_charges_e": {"Mo1": 0.58, "F2": -0.75, "P3": 1.71, "F4": -0.81, "F5": -0.81, "N6": -1.18, "H7": 0.36, "H8": 0.36}, "work_function_eV": {"clean": 4.15, "with_it": 4.23}, "d_band_centre_of_the_bonded_atoms_when_clean_eV": -0.3, "largest_move_of_a_slab_atom_Å": 0.25, "wavenumbers_cm-1": "34 53 53 114 120 167 171 184 199 219 305 319 372 414 479 498 541 684 691 752 769 1465 3336 3420", "poses_and_their_eV_above_it_on_the_structures_mesh": [["Mo to 4 Mo; P to 1 Mo; N to 1 Mo", 0.0], ["Mo to 3 Mo and 1 N; P to 2 Mo; F to 1 Mo (×2); N to 1 Mo", 0.13], ["Mo to 4 Mo; P to 1 Mo; F to 1 Mo; N to 1 Mo", 0.23], ["Mo to 4 Mo; F to 1 Mo; P to 1 Mo; N to 1 Mo", 0.43]], "structure_Å": "Mo1 0.00 0.00 1.44; F2 0.95 0.93 3.26; P3 1.89 1.86 2.04; F4 1.57 3.22 2.83; F5 3.24 1.51 2.83; N6 -1.46 -1.46 1.90; H7 -1.15 -2.34 2.34; H8 -2.32 -1.15 2.35; Mo(s) 1.43 1.41 -0.10; Mo(s) -1.63 -1.62 -0.25; Mo(s) 1.28 -1.56 -0.22; Mo(s) -1.54 1.30 -0.22"}, "doubts": ["Some of these results are doubtful; see the notes after them."], "notes_on_the_results": {"doubts": ["In DFT 2 of its 6 starts didn't stay whole, and the lowest of those became Mo(NH2)PF* + 2 F*, so this minimum may be a high and short-lived one, whose energy is no guide to how strongly the face binds it."]}, "run_times": ["a search for a fragment's poses with the learned potential PET-MAD (116 atoms): 1,366 s on 16 vCPUs (AMD EPYC).", "relaxations with a learned potential, and not DFT (116 atoms): 24 s on one shared H100.", "rev-vdW-DF2 relaxation of a slab, 7 runs (108 to 116 atoms): 56 to 1,262 s each on 16 vCPUs (AMD EPYC, Intel Xeon).", "rev-vdW-DF2 single point on a slab, with a search for lower electronic states, 3 runs (108 to 116 atoms): 31 to 1,487 s each on 16 vCPUs (AMD EPYC, Intel Xeon).", "r²SCAN+rVV10 single point on a slab, with a search for lower electronic states, 2 runs (108 to 116 atoms): 227 to 320 s each on 16 vCPUs (AMD EPYC).", "optB88-vdW single point on a slab, with a search for lower electronic states, 2 runs (108 to 116 atoms): 83 to 95 s each on 16 vCPUs (AMD EPYC, Intel Xeon).", "RPBE single point on a slab, with a search for lower electronic states, 2 runs (108 to 116 atoms): 75 to 122 s each on 16 vCPUs (AMD EPYC, Intel Xeon).", "rev-vdW-DF2 force constants of an adsorbate by finite differences in the DFT code, 2 runs (116 atoms): 491 to 1,818 s each on 16 vCPUs (AMD EPYC, Intel Xeon)."]}